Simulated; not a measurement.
{"kind": "a ferroelectric domain wall's energy and its barrier to moving", "material": "InN", "phase": "wurtzite (P6₃mc), whose non-polar parent has flat hexagonal layers. That phase is assumed, and needn't be the stable one, nor switch in practice", "condition": "on its own relaxed lattice", "wall": "180° wall on (21-30), an IDB* with a kink every 2½ cells, whose step moves those kinks", "method": "Plane-wave PAW DFT at 0 K, with no applied field and no zero-point energy, in our DFT code, whose builds are named with the runs below. The main method is r²SCAN+rVV10, on whose forces the structures were relaxed. The periodic cell has 108 sites and two walls, and is 31 Å long. Its first two vectors are the single domain's, and its third was free. The two domains were joined at a plane and relaxed, from 3 starts. The learned potential PET-MAD then relaxed 15 shaken or shifted copies of one wall, and found no other low form that passed our tests. The step is a climbing elastic band of 7 images, on which one wall moves by 1.16 Å to its next like place, everywhere at once. PET-MAD relaxed 4 starting paths, and DFT 1 of them, with steps that the potential proposed. All that was done again in r²SCAN and PBEsol, each from its own relaxed crystal. The values in LDA and HSE06 are single points on the main method's structures, stretched to each one's own lattice, which tend to agree better than separate relaxations would. Our DFT code's energies are on a 3×2×1 k-mesh through Γ, where the relaxations had it shifted, at a cutoff of 540 eV (510 in HSE06). Its search for lower electronic states was on for each of those points. They began as closed shells, and all of the main method's were also tested with spin. A real wall moves far more easily, by small nuclei and with the help of heat.", "numerical_checks": "In a few early wurtzites and PbTiO₃, VASP's wall energies and barriers on the same structures lay within 3% of these. In 19 walls a search three times as wide changed no energy by over 0.1%, and lowered no barrier by over 3.4 mJ/m² (7%). In short cells of 17 wurtzites and PbTiO₃ the RPA's wall energies lay 3 to 14% over r²SCAN's, and its barriers within 9%. In AgI, CuI and CuBr its energies were 25 to 290% higher, and its barriers up to 41%. In nine fluorites its energies lay within 3%, but for the Pbca wall's, which were about 10 mJ/m² (35 to 71%) lower, and its barriers were up to 54% higher. In longer cells GaN's values moved by under 1%, and the energy and barrier of PbTiO₃'s 90° wall by 1.5 and 11%.", "series": ["Domain walls in InN, on its own relaxed lattice, changing the wall", "The 180° wall on (21-30), an IDB* with a kink every 2½ cells, whose step moves those kinks, in bulk InN that is strained across its polar axis, changing the biaxial strain", "The 180° wall on (21-30), an IDB* with a kink every 2½ cells, whose step moves those kinks, in crystals of the wurtzite family on their own lattices, changing the crystal"], "lab_check": "No measured barrier or binding energy was found, nor any directly measured wall energy, so those are unchecked. The main method met five of six marks on walls' structure and gap, which were set beforehand. At GaN's (10-10) wall one domain's Ga layers lie 7.5 pm along c from the other's N layers, against a measured 8 ± 1 (7% less), and the wall expands by 4.7 pm, against 0 ± 4, which is the miss (1.7% of the planes' spacing; Labat et al., doi:10.1021/acsnano.5b03857). That plane is lower than (11-20), as is seen. The gap there is unchanged within 0.4%, where luminescence suggests a fall of 0.55% (arXiv:1607.04036). That met its mark only barely, so small changes of a gap shouldn't be trusted. In GaN with 31% Sc, the steps between facing columns are 2% larger for the metals, and 15% smaller for N, than those imaged in a film that its authors modelled at that share (arXiv:2312.08645).", "doubts": ["Some of these results are doubtful; see the notes after them."], "wall_energy_mJ_per_m2": {"r²SCAN+rVV10": 256.7, "r²SCAN": 236.2, "PBEsol": 233.5, "LDA": 256.3, "HSE06": 228.9}, "barrier_to_one_step_mJ_per_m2": {"r²SCAN+rVV10": 135.2, "r²SCAN": 134.3, "PBEsol": 133.1, "LDA": 142.0, "HSE06": 138.2}, "agreement": "The methods agree on the sign of the wall's energy, and span 11% of the largest value. The methods agree on the sign of the barrier, and span 6% of the largest value.", "frame": "The wall lies in the xy plane, with the domain A above it and B below, and a step moves it upwards, so that B grows. From the non-polar parent, A's cations are shifted against its anions towards +x, and B's towards −x, and at a 90° wall both towards +z as well. A row is a line of atoms along x.", "in_r²SCAN+rVV10": {"single_domain": {"lattice_Å": {"a": 3.538, "c": 5.705}}, "expansion_across_the_wall_pm": 7, "offset_of_A's_cation_lattice_from_B's_along_x_and_y_pm": [68, 0], "rows_across_the_wall": {"columns": "element, height above the wall (Å), shift along x (Å) from the middle of its three anions in the basal plane and the two along c", "rows": ["In -7.3 -0.688", "In -6.6 -0.688", "In -6.2 -0.688", "In -5.4 -0.686", "In -5.0 -0.691", "In -4.2 -0.689", "In -3.9 -0.692", "In -3.1 -0.687", "In -2.7 -0.690", "In -1.9 -0.685", "In -1.5 -0.521", "In -0.8 -0.517", "In -0.4 -0.519", "In 0.4 0.519", "In 0.8 0.517", "In 1.5 0.521", "In 1.9 0.685", "In 2.7 0.690", "In 3.1 0.687", "In 3.9 0.692", "In 4.2 0.689", "In 5.0 0.691", "In 5.4 0.686", "In 6.2 0.688", "In 6.6 0.688", "In 7.3 0.687", "In 7.7 0.688"]}, "bonds_and_charges": {"about": "An ion's neighbours are the counter-ions within 1.27 times the mean of its three shortest bonds.", "in_a_domain": {"In": {"ions_by_number_of_neighbours": {"4": 2}, "shortest_mean_longest_bond_Å": [2.155, 2.158, 2.165], "least_and_most_Bader_charge": [1.55, 1.55]}, "N": {"least_and_most_Bader_charge": [-1.55, -1.55]}}, "within_2.9_Å_of_the_wall": {"In": {"ions_by_number_of_neighbours": {"4": 10}, "shortest_mean_longest_bond_Å": [2.122, 2.154, 2.205], "least_and_most_Bader_charge": [1.55, 1.57]}, "N": {"least_and_most_Bader_charge": [-1.56, -1.55]}}, "the_same_at_the_top_of_the_step": {"In": {"ions_by_number_of_neighbours": {"3": 1, "4": 9}, "shortest_mean_longest_bond_Å": [2.102, 2.15, 2.269], "least_and_most_Bader_charge": [1.53, 1.57]}, "N": {"least_and_most_Bader_charge": [-1.58, -1.55]}}}, "step": {"wall's_area_in_the_cell_Å2": 53.4, "images'_energies_meV": [0, 167, 389, 450, 375, 450, 388, 165, 0], "share_of_the_step's_dipole_by_formal_charges": [0.0, 0.12, 0.24, 0.33, 0.5, 0.67, 0.76, 0.88, 1.0], "furthest_move": "N, by 0.68 Å", "order": "The cell's 2 moving rows go one after another."}}, "in_r²SCAN": {"lattice_Å": {"a": 3.547, "c": 5.722}}, "in_PBEsol": {"lattice_Å": {"a": 3.537, "c": 5.713}}, "band_edges": {"about": "On the k-mesh, with the potentials lined up in the middles of the domains.", "r²SCAN+rVV10": {"gap_of_a_single_domain_eV": 0.069, "gap_of_the_cell_with_walls_eV": 0.086, "shifts_of_its_valence_and_conduction_edges_eV": [0.0, 0.02]}, "HSE06": {"gap_of_a_single_domain_eV": 0.717, "gap_of_the_cell_with_walls_eV": 0.752, "shifts_of_its_valence_and_conduction_edges_eV": [0.0, 0.03]}}, "structure_in_r²SCAN+rVV10": {"about": "The atoms within 5.5 Å of the plane where the domains were joined, in Å.", "cell": [[5.705, 0.0, 0.0], [0.0, 9.36, 0.0], [-0.001, 3.337, 31.414]], "atoms": ["In -0.340 0.000 -5.436", "N 3.200 -0.001 -5.437", "In 2.509 2.006 -5.059", "N 0.346 2.008 -5.054", "In -0.342 6.020 -4.284", "N 3.199 6.015 -4.283", "In 2.509 8.018 -3.898", "N 0.346 8.022 -3.892", "In -0.341 2.675 -3.121", "N 3.203 2.680 -3.131", "In 2.509 4.679 -2.735", "N 0.350 4.678 -2.742", "In -0.340 8.697 -1.956", "N 3.206 8.689 -1.967", "In 2.538 1.328 -1.613", "N 0.333 1.331 -1.606", "In -0.313 5.377 -0.827", "N 3.189 5.362 -0.827", "In 2.539 7.344 -0.436", "N 0.337 7.358 -0.432", "In 0.311 2.014 0.439", "N 2.514 2.001 0.435", "In 3.164 3.982 0.829", "N -0.338 3.997 0.829", "In 0.313 8.031 1.616", "N 2.518 8.028 1.608", "In 3.191 0.662 1.958", "N -0.355 0.670 1.970", "In 0.342 4.680 2.737", "N 2.501 4.682 2.744", "In 3.192 6.684 3.124", "N -0.353 6.678 3.133", "In 0.342 1.341 3.902", "N 2.505 1.337 3.895", "In 3.193 3.340 4.285", "N -0.349 3.344 4.285", "In 0.341 7.353 5.062", "N 2.504 7.351 5.058", "In 3.190 9.358 5.439", "N -0.349 9.359 5.440"]}, "notes_on_the_results": {"doubts": ["In r²SCAN+rVV10 the filled and empty levels of one structure lie only 0.07 eV apart, so its charges may not be where they are named.", "In LDA the filled and empty levels of one structure lie only 0.00 eV apart, so its charges may not be where they are named.", "In r²SCAN the filled and empty levels of one structure lie only 0.08 eV apart, so its charges may not be where they are named.", "In PBEsol the filled and empty levels of one structure lie only 0.00 eV apart, so its charges may not be where they are named."]}, "run_times": ["r²SCAN+rVV10 relaxation of the unit cell in our DFT code, with starts or steps proposed by the learned potential PET-MAD, and its Berry phases (4 atoms): 31 s on 8 vCPUs (AMD EPYC).", "r²SCAN+rVV10 relaxations and elastic bands of a clean wall in our DFT code, with starts or steps proposed by the learned potential PET-MAD (108 atoms): 647 s on 16 vCPUs (AMD EPYC).", "r²SCAN+rVV10 single points in our DFT code, with a search for lower electronic states (108 atoms): 391 s on 16 vCPUs (AMD EPYC).", "LDA relaxation of the unit cell in our DFT code, with starts or steps proposed by the learned potential PET-MAD (4 atoms): 38 s on 8 vCPUs (AMD EPYC).", "LDA single points in our DFT code, with a search for lower electronic states (108 atoms): 80 s on 16 vCPUs (AMD EPYC).", "HSE06 relaxation of the unit cell in our DFT code, with starts or steps proposed by the learned potential PET-MAD (4 atoms): 29 s on 8 vCPUs (AMD EPYC).", "HSE06 single points in our DFT code, with a search for lower electronic states (108 atoms): 46 s on one H200.", "r²SCAN relaxation of the unit cell in our DFT code, with starts or steps proposed by the learned potential PET-MAD, and its Berry phases (4 atoms): 30 s on 8 vCPUs (AMD EPYC).", "r²SCAN relaxations and elastic bands of a clean wall in our DFT code, with starts or steps proposed by the learned potential PET-MAD (108 atoms): 572 s on 16 vCPUs (AMD EPYC).", "r²SCAN single points in our DFT code, with a search for lower electronic states (108 atoms): 57 s on 16 vCPUs (AMD EPYC).", "PBEsol relaxation of the unit cell in our DFT code, with starts or steps proposed by the learned potential PET-MAD (4 atoms): 35 s on 8 vCPUs (AMD EPYC).", "PBEsol relaxations and elastic bands of a clean wall in our DFT code, with starts or steps proposed by the learned potential PET-MAD (108 atoms): 799 s on 16 vCPUs (AMD EPYC).", "PBEsol single points in our DFT code, with a search for lower electronic states (108 atoms): 83 s on 16 vCPUs (AMD EPYC)."]}